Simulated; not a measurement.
{"material": "amorphous La₄₀Zr₃₁Ti₂₉ oxide", "family": "optical oxide films and glasses", "design": {"base": "La", "second": "Ti", "second_percent": 29, "third": "Zr", "third_percent": 31, "fourth": null, "fourth_percent": 0}, "nominal_atomic_percent": {"La": 14.29, "O": 64.29, "Ti": 10.36, "Zr": 11.07}, "method": "One cell of this glass, which learned potentials quenched from the melt and DFT then relaxed. One cell's values scatter about the glass's. Springs kept the hot anions from pairing. So fast a quench leaves more disorder than a real glass has, and the composition may really crystallise or unmix. VASP then calculated the cells in r²SCAN+rVV10 at one k-point, without spin. A cell counts as relaxed if no force is over 0.15 eV/Å. A learned potential proposes how the ions follow a strain or a field, and directions in which it slides are pinned. That can leave one cell's modulus a fifth too high. The moduli are Voigt's averages, an upper bound. Neighbours are counted within 1.32 times the cation's usual distance to its three nearest anions, and their means are over the cations. The mean bond length averages each kind of bond's median. The formation energy is from the elements' crystals and molecules, whose runs had their own cutoff and k-meshes, with no correction. The electrons' responses are plain r²SCAN's. The spectrum is of independent electrons on a finer mesh, with the empty bands raised by HSE06's shift. Tauc's line is fitted where α is 30,000 to 200,000 per cm, and no gap is given where it ends well below the cells' lowest transitions. The index is at 633 nm, from ε∞ in a finite field, with that spectrum's dispersion.", "check_against_measurements": {"summary": "Against measurements on dense films and bulk glasses of oxides and oxynitrides, this method's mean error, and its root-mean-square error in a change, were: density 1% low and 5% (45 cases); Young's modulus 18% low and 21% (29 cases); index 1% high and 3% (34 cases); dielectric constant κ 3% low and 37% (76 cases); Tauc gap 13% low and 23% (31 cases, and 1 with no value). Over amorphous materials of all sorts, they were 1% high and 2% for 50 bond lengths, and 1% high and 13% for 53 coordination numbers. No formation energy or thermal conductivity was compared.", "properties": {"density": {"bar": "met", "least_change_taken_as_resolved": "12%"}, "Young's modulus": {"bar": "missed, with an error in a change of 21% (23% among films), against a bar of 11% and 64% for predicting no change", "least_change_taken_as_resolved": "26%"}, "refractive index": {"bar": "missed, with an error in a change of 4.1% among films, against a bar of 3.5% and 19% for predicting no change", "least_change_taken_as_resolved": "7%"}, "dielectric constant κ": {"bar": "missed, with an error in a change of 37% (45% among films), against a bar of 15% and 90% for predicting no change", "least_change_taken_as_resolved": "57%"}, "Tauc gap": {"bar": "missed, with an error in a change of 23%, against a bar of 9% and 39% for predicting no change", "least_change_taken_as_resolved": "26%"}, "mean bond length": {"bar": "missed, with an error in a change of 2.7% among films, against a bar of 2% and 22% for predicting no change", "least_change_taken_as_resolved": "4%"}, "mean coordination number": {"bar": "missed, with an error in a change of 13% (15% among films), against a bar of 10% and 69% for predicting no change", "least_change_taken_as_resolved": "17%"}}}, "known_limit": "In the comparison with measurements, five of nine films with much La or Zr had a calculated κ of 1.6 to 1.8 times the measured one, though two of LaLuO₃ had a third too little. So a rise in κ that comes from adding either may not be real.", "atoms_in_the_cell": {"La": 14, "O": 65, "Ti": 11, "Zr": 11}, "density_g_per_cm3": 5.324, "youngs_modulus_gpa": 100.728, "mean_coordination": 6.361, "mean_bond_length_angstrom": 2.228, "formation_energy_ev_per_atom": -3.63, "static_dielectric_constant": 21.353, "refractive_index": 2.141, "tauc_gap_ev": 4.718, "bulk_modulus_gpa": 98.85, "shear_modulus_gpa": 37.863, "electronic_dielectric_constant": 4.414, "hse06_gap_between_levels_at_gamma_ev": 4.425, "failures": [], "structure_from_the_learned_potential": {"cubic_cell_side_angstrom": 11.236, "positions_angstrom": {"La": [[3.51, 3.35, 4.498], [10.298, 9.529, 5.903], [5.544, 1.274, 1.537], [1.242, 5.418, 9.54], [9.075, 2.554, 1.096], [2.618, 6.977, 5.711], [6.187, 9.584, 10.839], [9.353, 8.405, 9.319], [9.242, 6.202, 0.972], [5.26, 7.527, 2.95], [7.066, 6.859, 6.343], [5.609, 4.847, 10.943], [10.758, 2.036, 8.036], [8.896, 9.894, 1.753]], "O": [[6.389, 4.748, 7.558], [5.4, 7.356, 10.459], [3.193, 1.329, 5.858], [3.528, 5.917, 3.823], [5.272, 2.908, 6.196], [10.367, 6.47, 10.086], [7.779, 10.599, 9.159], [5.471, 0.82, 10.173], [3.911, 2.69, 0.383], [8.311, 3.108, 8.792], [6.531, 1.242, 7.767], [10.059, 2.497, 3.31], [6.481, 5.822, 4.228], [4.263, 2.766, 8.536], [11.206, 9.028, 8.033], [4.377, 5.862, 1.38], [2.723, 9.344, 6.638], [1.216, 9.967, 1.406], [1.574, 11.175, 10.104], [7.622, 0.307, 0.419], [1.803, 10.826, 3.796], [3.797, 10.973, 0.289], [5.462, 3.227, 3.024], [1.841, 2.823, 10.056], [9.801, 7.845, 2.627], [5.25, 10.966, 6.134], [10.492, 5.2, 2.882], [2.731, 8.692, 9.692], [8.286, 8.799, 7.159], [7.743, 5.6, 10.296], [10.063, 1.295, 10.212], [6.434, 9.604, 2.283], [8.106, 8.362, 0.178], [10.865, 4.322, 8.323], [10.31, 0.502, 1.582], [6.209, 8.616, 4.901], [7.717, 3.231, 4.911], [1.199, 1.748, 1.259], [2.483, 3.902, 2.474], [8.951, 1.68, 6.637], [3.872, 5.45, 9.194], [9.895, 4.136, 10.96], [8.95, 5.994, 7.739], [1.057, 6.501, 7.436], [10.303, 11.231, 4.219], [3.309, 8.538, 1.428], [0.719, 8.446, 4.406], [0.566, 0.177, 7.107], [1.807, 5.068, 0.47], [9.855, 7.056, 5.318], [7.786, 4.532, 2.015], [10.323, 3.807, 5.726], [3.408, 8.769, 4.018], [1.179, 2.532, 4.237], [10.364, 9.886, 10.921], [4.629, 0.167, 3.619], [3.438, 0.277, 8.261], [0.774, 5.523, 4.862], [5.653, 9.058, 8.369], [4.683, 6.696, 7.067], [3.146, 4.601, 6.465], [6.909, 2.796, 0.025], [7.936, 10.814, 5.486], [1.374, 7.078, 2.481], [7.506, 0.836, 3.199]], "Ti": [[1.897, 8.899, 2.888], [2.722, 5.694, 2.123], [9.114, 4.853, 9.396], [4.48, 4.547, 7.627], [11.156, 3.923, 4.153], [6.88, 4.21, 3.532], [2.153, 3.215, 0.662], [11.173, 0.182, 11.153], [2.599, 9.645, 0.188], [10.93, 6.914, 3.718], [4.54, 1.389, 7.12]], "Zr": [[3.33, 10.645, 5.115], [8.847, 1.373, 4.638], [3.405, 1.334, 9.974], [1.642, 10.133, 8.176], [4.319, 7.59, 8.887], [7.27, 2.988, 6.944], [6.917, 10.303, 7.349], [10.686, 5.636, 6.659], [7.356, 1.347, 9.84], [6.359, 10.503, 4.154], [0.506, 0.979, 3.079]]}}, "structure_relaxed_by_dft": {"cubic_cell_side_angstrom": 11.209, "positions_angstrom": {"La": [[3.507, 3.346, 4.477], [10.294, 9.504, 5.881], [5.54, 1.265, 1.533], [1.263, 5.378, 9.493], [9.055, 2.556, 1.086], [2.611, 6.958, 5.7], [6.161, 9.543, 10.819], [9.332, 8.382, 9.291], [9.241, 6.192, 0.967], [5.235, 7.512, 2.957], [7.084, 6.842, 6.316], [5.582, 4.827, 10.911], [10.739, 2.017, 8.019], [8.867, 9.88, 1.763]], "O": [[6.398, 4.74, 7.572], [5.364, 7.338, 10.43], [3.189, 1.35, 5.858], [3.517, 5.908, 3.811], [5.266, 2.937, 6.192], [10.347, 6.443, 10.059], [7.763, 10.565, 9.129], [5.45, 0.816, 10.146], [3.884, 2.697, 0.402], [8.307, 3.094, 8.772], [6.507, 1.248, 7.748], [10.056, 2.479, 3.294], [6.462, 5.813, 4.228], [4.243, 2.766, 8.53], [11.174, 9.016, 8.01], [4.391, 5.84, 1.398], [2.737, 9.295, 6.656], [1.215, 9.97, 1.428], [1.58, 11.147, 10.091], [7.607, 0.306, 0.419], [1.782, 10.772, 3.817], [3.799, 10.93, 0.301], [5.436, 3.238, 3.0], [1.815, 2.826, 10.033], [9.765, 7.84, 2.643], [5.228, 10.942, 6.117], [10.482, 5.187, 2.861], [2.712, 8.666, 9.679], [8.279, 8.781, 7.128], [7.73, 5.571, 10.288], [10.018, 1.27, 10.175], [6.382, 9.598, 2.262], [8.077, 8.326, 0.199], [10.851, 4.293, 8.278], [10.279, 0.507, 1.56], [6.216, 8.609, 4.893], [7.69, 3.214, 4.881], [1.195, 1.734, 1.251], [2.376, 3.931, 2.486], [8.938, 1.652, 6.621], [3.85, 5.439, 9.165], [9.909, 4.12, 10.926], [8.935, 5.975, 7.727], [1.05, 6.494, 7.417], [10.259, 11.168, 4.165], [3.283, 8.504, 1.442], [0.727, 8.403, 4.425], [0.601, 0.172, 7.07], [1.847, 5.09, 0.445], [9.809, 7.025, 5.301], [7.769, 4.537, 1.999], [10.283, 3.789, 5.683], [3.416, 8.765, 4.026], [1.193, 2.493, 4.233], [10.357, 9.835, 10.897], [4.589, 0.208, 3.618], [3.44, 0.281, 8.243], [0.774, 5.508, 4.856], [5.641, 9.015, 8.33], [4.68, 6.634, 7.037], [3.112, 4.578, 6.442], [6.887, 2.786, 0.018], [7.901, 10.8, 5.457], [1.357, 7.078, 2.484], [7.478, 0.837, 3.176]], "Ti": [[1.901, 8.897, 2.9], [2.707, 5.707, 2.114], [9.097, 4.84, 9.377], [4.481, 4.565, 7.578], [11.162, 3.906, 4.124], [6.859, 4.21, 3.514], [2.13, 3.225, 0.661], [11.138, 0.176, 11.123], [2.585, 9.623, 0.199], [10.896, 6.892, 3.712], [4.532, 1.411, 7.119]], "Zr": [[3.309, 10.633, 5.142], [8.827, 1.363, 4.615], [3.398, 1.342, 9.955], [1.648, 10.099, 8.176], [4.295, 7.569, 8.847], [7.264, 2.99, 6.921], [6.894, 10.275, 7.317], [10.664, 5.606, 6.628], [7.347, 1.336, 9.809], [6.314, 10.496, 4.141], [0.512, 0.96, 3.06]]}}, "run_times": ["melt and quench on the learned potential PET-MAD-S 1.6 (with VASP's single points, to correct its pressure), 6 runs (98 to 101 atoms): 9,253 to 28,513 s each on 4 vCPUs (AMD EPYC).", "r²SCAN+rVV10 relaxation in VASP, 6 runs (98 to 101 atoms): 583 to 2,327 s each on 16 vCPUs (AMD EPYC, Intel Xeon).", "r²SCAN response to a field in VASP, 4 runs (98 to 101 atoms): 2,207 to 5,908 s each on 16 vCPUs (AMD EPYC).", "r²SCAN+rVV10 force constants in VASP, 4 runs (98 to 101 atoms): 856 to 2,237 s each on 16 vCPUs (AMD EPYC, Intel Xeon).", "r²SCAN+rVV10 elastic constants in VASP, 6 runs (98 to 101 atoms): 1,420 to 4,365 s each on 16 vCPUs (AMD EPYC, Intel Xeon).", "HSE06 levels in VASP, 4 runs (98 to 101 atoms): 242 to 692 s each on 16 vCPUs (AMD EPYC, Intel Xeon).", "r²SCAN optical spectrum in VASP, 4 runs (98 to 101 atoms): 694 to 1,400 s each on 16 vCPUs (AMD EPYC, Intel Xeon)."]}